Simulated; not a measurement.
{"formula": "CaPd3As2", "space_group": "C2/m", "property": "orbital make-up of the electronic states", "method": {"name": "r²SCAN, with Löwdin's projections of the states", "program": "our DFT code", "known_error": "In our tests on 61 crystals, our DFT code and VASP agreed within 0.05 eV on a centre and 1 point on a share nine times in ten, but another choice of orbitals often changes a share by 10 to 60% of itself, and typically moves a centre by 0.1 eV, or by 0.3 for an early metal's d and 0.7 for a metal's p."}, "notes": ["Our DFT code projects the states on free atoms' orbitals, made orthogonal by Löwdin's method, and our own script averages over energy, so counts and shares are approximate.", "A shell's centre is the mean energy of the middle 80% of its filled states, over all its element's atoms, and its marks are the means around their 10% and 90% points. Its count includes its share of the bonds, so a formally empty shell has one too.", "Energies are from the Fermi level, and states are counted down to −12 eV, or −17 for As 4s and As 4p. A shell may have gaps between its marks, so its centre is a mean and needn't be a level. Weight in a distant band can pull a mark far out, and the centre too.", "Densities of states are of both spins, and are converged to about 5%, except beside narrow peaks and in dips. Those at the Fermi level are averaged over about 0.1 eV, so beside a steep edge they take in its tail.", "The rest of the states lies in shells that aren't named, such as most elements' outer s, or in no orbital, as between the atoms. Most metals' empty p shells aren't projected on, so their neighbours' counts and shares take in part of that weight.", "The empty d shell of Ca is projected on for the shares, and not for the counts.", "The d shell of Ca is wide enough to take in part of the neighbours' states, so its weight at the Fermi level can be too high."], "structure": {"cell": {"a": 16.87, "b": 4.018, "c": 10.067, "beta": 108.2}, "sites": [["Ca", "2a", 0, 0, 0], ["Ca", "4i", 0.1512, 0, 0.6954], ["Pd", "2d", 0, 0.5, 0.5], ["Pd", "4i", 0.047, 0, 0.3224], ["Pd", "4i", 0.2244, 0, 0.3906], ["Pd", "4i", 0.3186, 0, 0.0371], ["Pd", "4i", 0.3741, 0, 0.8014], ["As", "4i", 0.2005, 0, 0.1337], ["As", "4i", 0.3651, 0, 0.5479], ["As", "4i", 0.4595, 0, 0.2204]], "relaxed_in": "r²SCAN", "starting_structure": "a calculated one from the Alexandria database"}, "values": {"filled_shells": {"Pd 4d": {"electrons_per_atom": 9.3, "centre_eV": -3.32, "lower_mark_eV": -5.3, "upper_mark_eV": -1.6}, "As 4s": {"electrons_per_atom": 1.7, "centre_eV": -11.7, "lower_mark_eV": -12.7, "upper_mark_eV": -5.5}, "As 4p": {"electrons_per_atom": 3.8, "centre_eV": -3.94, "lower_mark_eV": -6.2, "upper_mark_eV": -0.7}}, "states_at_the_fermi_level_per_eV_per_atom": 0.4, "mean_states_per_eV_per_atom_in_ranges_from_the_fermi_level": {"−1.5 to 0 eV": 0.5, "−0.3 to 0 eV": 0.45, "0 to 0.3 eV": 0.34, "0 to 1.5 eV": 0.33}, "shares_at_the_fermi_level_percent": {"Pd 4d": 41, "As 4p": 40, "Ca 3d": 8, "As 4s": 3, "the rest": 8}, "states_at_the_fermi_level_per_eV_per_atom_of_its_element": {"Ca 3d": 0.2, "Pd 4d": 0.33, "As 4s": 0.036, "As 4p": 0.48}}, "ground_state": {"method": "r²SCAN", "program": "our DFT code", "energy_above_hull_meV_per_atom": 0, "magnetic_order": "none"}, "notes_on_the_results": {"notes": ["Within 1.5 eV of the Fermi level the density of states, per eV and atom and averaged over about 0.1 eV, is highest (0.62) at −1.30 eV. Within 1.5 eV of the Fermi level it is lowest (0.27) at +1.05 eV."]}, "run_times": {"this_property": ["Our DFT code, r²SCAN single point with density of states, 2 runs (18 atoms, 324 k-points, 2,023-point k-mesh for the density of states): 6.2 to 6.9 min each on 16 vCPUs (Intel Xeon).", "Of these, the runs added for the analysis of the shells (methods run: r²SCAN) used 1.8 vCPU-hours.", "Of these, the runs added for the analysis of the Fermi level (methods run: r²SCAN) used 99 vCPU-minutes.", "A calculation may also rest on runs that weren't added for it."]}}